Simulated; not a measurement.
{"formula": "Sc4RhZn3", "space_group": "Pmmm", "property": "plasma frequency and Fermi velocity", "method": {"name": "r²SCAN", "program": "The DFT code and BoltzTraP2 26.3.1", "known_error": "In our tests on 28 metals, its plasma frequencies missed the measured ones by 13% in the median and were mostly too high, most of all in the magnets Fe and FeSn, at 1.7 and 2.6 times the measured."}, "notes": ["BoltzTraP2 interpolated the bands from 600 irreducible k-points. The sums over the Fermi surface are at 300 K, without spin–orbit coupling. The plasma frequency is Drude's, unscreened. All electrons are taken to have one mean free path λ, which isn't calculated. Correlations that make electrons heavier are left out."], "values": {"plasma_frequency_eV": 4.31, "rms_fermi_velocity_1e5_m_per_s": 4.34, "resistivity_times_mean_free_path_1e-16_ohm_m2": 12.2, "lowest_plasma_frequency_eV": 3.72, "highest_plasma_frequency_eV": 4.9, "resistivity_times_mean_free_path_along_best_axis_1e-16_ohm_m2": 10.1, "resistivity_times_mean_free_path_along_worst_axis_1e-16_ohm_m2": 15.5}, "structure": {"cell": {"a": 3.308, "b": 4.672, "c": 9.298}, "sites": [["Sc", "1a", 0, 0, 0], ["Sc", "1c", 0, 0, 0.5], ["Sc", "2r", 0, 0.5, 0.2389], ["Rh", "1f", 0.5, 0.5, 0], ["Zn", "1h", 0.5, 0.5, 0.5], ["Zn", "2s", 0.5, 0, 0.2518]], "relaxed_in": "r²SCAN", "starting_structure": "a calculated one from the Alexandria database"}, "ground_state": {"method": "r²SCAN", "program": "dft", "energy_above_hull_meV_per_atom": 10, "magnetic_order": "none"}, "notes_on_the_results": {"notes": ["The plasma frequency is 4.90 eV along a, 4.21 along b and 3.72 along c, with a root mean square of 4.31. On their own k-mesh, these sums have 0.68 states per eV and atom at the Fermi level.", "The resistivity times λ is 10.1 × 10⁻¹⁶ Ω m² along a, 12.2 along b and 15.5 along c, with a harmonic mean of 12.2."]}, "run_times": {"this_property": ["r²SCAN single point with band energies (8 atoms, 288 k-points, bands at 107 k-points): 16 s on 4 vCPUs (AMD EPYC).", "r²SCAN single point with band energies, 4 runs (8 atoms, 288 k-points): from 8 s (bands at 249 k-points) to 13 s (bands at 600 k-points) on 16 vCPUs (AMD EPYC), summing to 40 s.", "BoltzTraP2, band interpolation and Boltzmann transport, 3 runs (8 atoms, 6 bands): from 4 s (107 irreducible k-points) to 7 s (600 irreducible k-points) on 4 vCPUs (AMD EPYC), summing to 15 s.", "Together these used 13 vCPU-minutes."]}}